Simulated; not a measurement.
{"formula": "C14H20FNOS", "space_group": "P2_1", "property": "orbital make-up of the electronic states", "method": {"name": "r²SCAN+rVV10, with Löwdin's projections of the states", "program": "our DFT code", "known_error": "In our tests on 61 crystals, our DFT code and VASP agreed within 0.05 eV on a centre and 1 point on a share nine times in ten, but another choice of orbitals often changes a share by 10 to 60% of itself, and typically moves a centre by 0.1 eV, or by 0.3 for an early metal's d and 0.7 for a metal's p."}, "notes": ["Our DFT code projects the states on free atoms' orbitals, made orthogonal by Löwdin's method, and our own script averages over energy, so counts and shares are approximate.", "A shell's centre is the mean energy of the middle 80% of its filled states, over all its element's atoms, and its marks are the means around their 10% and 90% points. Its count includes its share of the bonds, so a formally empty shell has one too.", "What a shell has below the lowest energy that is counted, as in the 2s bands of N, O and F, is left out, so its count can be short.", "Energies are from the valence-band top, and states are counted down to −12 eV. A shell may have gaps between its marks, so its centre is a mean and needn't be a level. Weight in a distant band can pull a mark far out, and the centre too.", "The shares of the highest filled and the lowest empty state are means over any states that are degenerate with them. Those within 0.3 eV can differ, since a flatter band nearby can outweigh that state.", "The rest of the states lies in shells that aren't named, such as most elements' outer s, or in no orbital, as between the atoms.", "The remaining notes are on the crystal's structure and ground state.", "In a crystal of molecules, the gap in r²SCAN+rVV10 was typically 35 to 45% narrower than by G₀W₀ in our tests."], "structure": {"cell": {"a": 9.168, "b": 5.978, "c": 12.486, "beta": 104.47}, "sites": [["C", "2a", 0.0166, 0, 0.3088], ["C", "2a", 0.0319, 0.7848, 0.2701], ["C", "2a", 0.0935, 0.1469, 0.7647], ["C", "2a", 0.1267, 0.575, 0.688], ["C", "2a", 0.1174, 0.2883, 0.083], ["C", "2a", 0.1504, 0.1517, 0.3516], ["C", "2a", 0.1978, 0.156, 0.4787], ["C", "2a", 0.2328, 0.2266, 0.7592], ["C", "2a", 0.2528, 0.4395, 0.7221], ["C", "2a", 0.28, 0.21, 0.1087], ["C", "2a", 0.301, 0.9525, 0.5059], ["C", "2a", 0.2947, 0.9633, 0.0837], ["C", "2a", 0.372, 0.3536, 0.0483], ["C", "2a", 0.3916, 0.9635, 0.4186], ["H", "2a", 0.0481, 0.1805, 0.1208], ["H", "2a", 0.0842, -0.0198, 0.7962], ["H", "2a", 0.0705, 0.2845, -0.0066], ["H", "2a", 0.1109, 0.4604, 0.1107], ["H", "2a", 0.1019, 0.1522, 0.5158], ["H", "2a", 0.1423, 0.7232, 0.2674], ["H", "2a", 0.1403, 0.7421, 0.6579], ["H", "2a", 0.1238, 0.3209, 0.3195], ["H", "2a", 0.2268, 0.8588, 0.124], ["H", "2a", 0.2342, 0.7986, 0.4958], ["H", "2a", 0.2618, 0.3092, 0.5054], ["H", "2a", 0.2585, 0.9372, -0.0058], ["H", "2a", 0.364, 0.4975, 0.7198], ["H", "2a", 0.3219, 0.3429, 0.9595], ["H", "2a", 0.3726, 0.5284, 0.0731], ["H", "2a", 0.3737, 0.9565, 0.5896], ["H", "2a", 0.4118, 0.9074, 0.1113], ["H", "2a", 0.4233, 0.799, 0.394], ["H", "2a", 0.4935, 0.0643, 0.4484], ["H", "2a", 0.4885, 0.2955, 0.0646], ["O", "2a", 0.3406, 0.49, 0.2813], ["N", "2a", 0.2881, 0.0745, 0.3216], ["S", "2a", 0.3768, 0.2549, 0.2565], ["F", "2a", 0.354, 0.0918, 0.7924]], "relaxed_in": "r²SCAN+rVV10", "starting_structure": "a measured one from the Crystallography Open Database"}, "values": {"filled_shells": {"C 2p": {"electrons_per_atom": 2.9, "centre_eV": -4.85, "lower_mark_eV": -8.7, "upper_mark_eV": -1.9}, "H 1s": {"electrons_per_atom": 0.7, "centre_eV": -5.06, "lower_mark_eV": -9.0, "upper_mark_eV": -2.8}, "O 2p": {"electrons_per_atom": 4.8, "centre_eV": -2.79, "lower_mark_eV": -6.4, "upper_mark_eV": -0.2}, "N 2p": {"electrons_per_atom": 3.4, "centre_eV": -3.73, "lower_mark_eV": -8.8, "upper_mark_eV": -0.3}, "S 3p": {"electrons_per_atom": 2.6, "centre_eV": -4.58, "lower_mark_eV": -8.5, "upper_mark_eV": -0.3}, "F 2p": {"electrons_per_atom": 5.2, "centre_eV": -6.08, "lower_mark_eV": -9.2, "upper_mark_eV": -3.3}}, "shares_within_0.3_eV_of_the_valence_band_top_percent": {"O 2p": 32, "N 2p": 22, "S 3p": 17, "C 2p": 16, "H 1s": 6, "the rest": 8}, "shares_within_0.3_eV_of_the_conduction_band_bottom_percent": {"C 2p": 90, "H 1s": 2, "the rest": 8}, "shares_of_the_highest_filled_state_percent": {"O 2p": 31, "N 2p": 23, "C 2p": 17, "S 3p": 16, "H 1s": 6, "the rest": 8}, "shares_of_the_lowest_empty_state_percent": {"C 2p": 90, "H 1s": 2, "the rest": 7}}, "ground_state": {"method": "r²SCAN+rVV10", "program": "our DFT code", "energy_above_hull_meV_per_atom": 174, "magnetic_order": "none"}, "notes_on_the_results": {"notes": ["The remaining notes are on the crystal's structure and ground state.", "Its volume ends 6% smaller than in the measured structure from which it began. The calculation leaves out thermal and zero-point expansion."]}, "run_times": {"this_property": ["Our DFT code, r²SCAN+rVV10 single point with density of states (76 atoms, 45 k-points, 350-point k-mesh for the density of states): 3.7 min on 16 vCPUs (AMD EPYC)."]}}